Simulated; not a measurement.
{"formula": "Rb2FeCl4", "space_group": "I4/mmm", "property": "magnetic ordering temperature, exchange couplings and magnons", "method": {"name": "r²SCAN+U+rVV10 (U = 2.5 eV on Fe) fit to collinear orders' energies, with a classical Monte Carlo", "program": "The DFT code and UppASD 6.0.2", "known_error": "On oxides and fluorides with a U it was mostly too low, and came within a quarter of the measured ordering temperature for 7 of 9 in our first test but only 1 of 11 in a second, where it gave 0.1 to 2 times the measured one, and it was far too high for a ferromagnetic iodide."}, "notes": ["The couplings are from the energies of collinear orders, with the relaxed crystal held. 12 runs were made, in cells of up to 28 atoms. The k-meshes have 12 to 36 points.", "The Curie–Weiss temperature is much rougher than an ordering temperature, and can have the wrong sign where couplings compete.", "A coupling's neighbours are the number of such pairs that an atom of its first site has, on average.", "With the same couplings, quantum spins S would have mean-field and Curie–Weiss temperatures (S + 1)/S times as large as these classical ones.", "With a U the couplings and magnons may still be too strong. Classical spins order too low, which can hide that in the temperature.", "The remaining notes are on the crystal's structure and ground state.", "In our tests on five chlorides and bromides, the gap in r²SCAN with a U was up to 1.5 eV too narrow.", "r²SCAN+U+rVV10 can choose the wrong magnetic order, or give one to a crystal that really has none."], "caution": "Some of these results are doubtful; see the notes after them.", "structure": {"cell": {"a": 4.991, "c": 15.836}, "sites": [["Rb", "4e", 0, 0, 0.3602], ["Fe", "2a", 0, 0, 0], ["Cl", "4c", 0, 0.5, 0], ["Cl", "4e", 0, 0, 0.1553]], "relaxed_in": "r²SCAN+U+rVV10 (U = 2.5 eV on Fe)", "starting_structure": "a calculated one from the Alexandria database"}, "values": {"neel_temperature_K": 65, "mean_field_temperature_K": 163, "curie_weiss_temperature_K": -174, "model_keeps_the_order": true, "magnon_bandwidth_meV": 21, "fastest_magnon_speed_km_per_s": 11, "mean_spins_with_what_they_induce_μB": {"Fe": 4.0}, "chief_couplings": [{"pair": "Fe–Fe", "distance_Å": 4.99, "neighbours": 4, "spins": "opposed", "J_meV": -10.9}, {"pair": "Fe–Fe", "distance_Å": 7.06, "neighbours": 4, "spins": "parallel", "J_meV": -0.38}]}, "ground_state": {"method": "r²SCAN+U+rVV10", "program": "dft", "energy_above_hull_meV_per_atom": 0, "magnetic_order": "antiferromagnetic"}, "notes_on_the_results": {"notes": ["They are fitted to E = −Σ J e·e over pairs of unit vectors, so a positive J favours parallel spins. There are 3 couplings, out to 8.7 Å, which take in those of longer bonds. Of the couplings, 1 is too small to tell from none, and taken as none. The fit misses the energies by 0.08 meV per spin, where those energies span 44 meV per spin.", "All of one atom's couplings add up to: Fe +42.0 meV. In such a sum each counts as positive where it favours this order. In the model, parallel spins lie 44 meV per spin above this order, with the structure held.", "In the model this order is stable against every small turn, so no spiral, canting or other order lies lower.", "In one direction its order has next to no stiffness, since its layers or chains are hardly coupled or since couplings cancel, and a lone layer or chain of such spins never quite orders. So the Monte Carlo's figure is only an estimate: the temperature at which the order spreads across the finite sample that was simulated, or across one of its layers. Whether and where the real crystal orders would depend on its anisotropy and on quantum fluctuations, which are left out.", "The magnons are from linear spin-wave theory without anisotropy. The long waves' speed in the slowest direction couldn't be settled.", "The remaining notes are on the crystal's structure and ground state.", "Only estimates put some other structures of this formula higher, so one may still be lower. They rest on stored DFT results in the DFT code's r²SCAN+U, shifted by a fit to the scale of the DFT code's r²SCAN+U+rVV10. Only the shift depends on structures that a learned potential relaxed."]}, "run_times": {"this_property": ["r²SCAN+U+rVV10 single point, 6 runs (14 atoms, spin-polarised): from 16 s (32 k-points) to 26 s (30 k-points) on 4 vCPUs (Intel Xeon), summing to 2.0 min.", "r²SCAN+U+rVV10 single point, 6 runs (28 atoms, spin-polarised): from 18 s to 30 s (both of those: 24 k-points) on 16 vCPUs (Intel Xeon), summing to 2.4 min.", "UppASD, classical Heisenberg Monte Carlo temperature scan with the model's ground state and spin waves (2 spins and 8 couplings per cell, supercells of some thousands of spins): 65 s on 16 vCPUs (AMD EPYC).", "Together these used 63 vCPU-minutes."]}}